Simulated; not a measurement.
{"formula": "Rh7Zn5B3", "space_group": "Pmma", "property": "plasma frequency and Fermi velocity", "method": {"name": "r²SCAN", "program": "The DFT code and BoltzTraP2 26.3.1", "known_error": "In our tests on 28 metals, its plasma frequencies missed the measured ones by 13% in the median and were mostly too high, most of all in the magnets Fe and FeSn, at 1.7 and 2.6 times the measured."}, "notes": ["BoltzTraP2 interpolated the bands from 288 irreducible k-points. The sums over the Fermi surface are at 300 K, without spin–orbit coupling. The plasma frequency is Drude's, unscreened. All electrons are taken to have one mean free path λ, which isn't calculated. Correlations that make electrons heavier are left out."], "values": {"plasma_frequency_eV": 3.78, "rms_fermi_velocity_1e5_m_per_s": 4.8, "resistivity_times_mean_free_path_1e-16_ohm_m2": 17.4, "lowest_plasma_frequency_eV": 2.09, "highest_plasma_frequency_eV": 5.31, "resistivity_times_mean_free_path_along_best_axis_1e-16_ohm_m2": 8.57, "resistivity_times_mean_free_path_along_worst_axis_1e-16_ohm_m2": 56.9}, "structure": {"cell": {"a": 10.998, "b": 2.835, "c": 11.675}, "sites": [["Rh", "2a", 0, 0, 0], ["Rh", "2e", 0.25, 0, 0.0243], ["Rh", "2e", 0.25, 0, 0.6836], ["Rh", "4i", 0.079, 0, 0.2205], ["Rh", "4i", 0.1254, 0, 0.464], ["Zn", "2f", 0.25, 0.5, 0.313], ["Zn", "4j", 0.0482, 0.5, 0.6347], ["Zn", "4j", 0.1295, 0.5, 0.8478], ["B", "2f", 0.25, 0.5, 0.54], ["B", "4j", 0.1177, 0.5, 0.0933]], "relaxed_in": "r²SCAN", "starting_structure": "a calculated one from the Materials Project"}, "ground_state": {"method": "r²SCAN", "program": "dft", "energy_above_hull_meV_per_atom": 0, "magnetic_order": "none"}, "notes_on_the_results": {"notes": ["The plasma frequency is 5.31 eV along b, 3.20 along a and 2.09 along c, with a root mean square of 3.78. On their own k-mesh, these sums have 0.29 states per eV and atom at the Fermi level.", "The resistivity times λ is 8.57 × 10⁻¹⁶ Ω m² along b, 26.4 along a and 56.9 along c, with a harmonic mean of 17.4."]}, "run_times": {"this_property": ["r²SCAN single point with band energies, 5 runs (30 atoms, 126 k-points): from 20 s (bands at 48 k-points) to 87 s (bands at 320 k-points) on 16 vCPUs (AMD EPYC), summing to 4.5 min.", "BoltzTraP2, band interpolation and Boltzmann transport, 3 runs (30 atoms): from 4 s (16 bands, 48 irreducible k-points) to 5 s (17 bands, 117 irreducible k-points) on 4 vCPUs (AMD EPYC), summing to 13 s.", "Together these used 73 vCPU-minutes."]}}